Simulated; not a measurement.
{"formula": "LaSbO", "space_group": "C2/m", "property": "Mössbauer parameters", "of": {"nucleus": "121Sb"}, "method": {"name": "r²SCAN", "program": "dft", "known_error": "These runs use's own PAW data, which differ from the ground state's."}, "notes": ["The parameters are for atoms at rest. Velocities are for the γ ray of 37.13 keV. The coupling is eQVzz, for the ground level's tabulated quadrupole moment Q of −543 mb (Stone, IAEA, INDC(NDS)-0833, 2021).", "Spin–orbit coupling is left out, which can move the gradients at and beside Sb. In our tests it moved some heavy elements' by next to nothing, and Bi's in Bi₂Se₃ by over half."], "caution": "The crystal's structure or ground state is in some doubt; see the notes after the results.", "values": {"sites": {"Sb": {"isomer_shift_mm_per_s": -1.42, "quadrupole_coupling_mm_per_s": 16.55, "Vzz_1e21_V_per_m2": -37.7, "asymmetry": 0.04, "Vzz_axis": "at 82° to its shortest bond (to Sb)"}}}, "structure": {"cell": {"a": 6.008, "b": 5.99, "c": 7.946, "beta": 91.96}, "sites": [["La", "4i", 0.244, 0, 0.8568], ["Sb", "4i", 0.2685, 0, 0.4447], ["O", "4g", 0, 0.2497, 0]], "relaxed_in": "r²SCAN", "starting_structure": "a calculated one from the Alexandria database"}, "ground_state": {"method": "r²SCAN", "program": "dft", "energy_above_hull_meV_per_atom": 7, "magnetic_order": "none"}, "notes_on_the_results": {"notes": ["By Löwdin's projections in the DFT code, Sb's valence shell holds 1.72 s and 3.48 p electrons, of which the p orbital along the axis of Vzz holds 1.42 electrons, and the two across it 1.03 each on average. These counts move charge from anions to cations, so they compare only between sites with like neighbours, and to about 0.03 electron. In our tests such counts followed large changes of a gradient, but not always those of about 10%. In a few test crystals an s electron was worth about −19 mm/s of shift, and a p electron +1.", "The isomer shift is against InSb, from the density at the nucleus by a straight line that is fitted to the measured shifts of 16 sites. How well it ranks similar crystals hasn't been tested.", "The remaining notes are on the crystal's structure and ground state.", "The ground state's bands, in r²SCAN, touch or overlap only slightly, and that functional can close a real gap."]}, "run_times": {"this_property": ["r²SCAN single point with electric field gradients (6 atoms, 2,800 k-points): 2.3 min on 4 vCPUs (Intel Xeon).", "r²SCAN single point with electric field gradients on a coarser k-mesh as a check (6 atoms, 1,352 k-points): 38 s on 4 vCPUs (Intel Xeon).", "r²SCAN single point (6 atoms, 300 k-points): 14 s on 4 vCPUs (AMD EPYC).", "Together these used 13 vCPU-minutes."]}}